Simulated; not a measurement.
{"material": "TiCu₂Al on Ge(110)", "family": "metallic compounds on silicon and germanium", "design": {"semiconductor": "Ge", "face": "(110)", "contact": "TiCu2Al"}, "name": "TiCu₂Al on Ge(110)", "semiconductor": "Ge", "semiconductor_face": "(110)", "contact": "TiCu2Al", "contact_structure": "relaxed from COD 1541231", "contact_space_group": "Fm-3m", "spin": "none, so any magnetic order is left out", "terminating_element": null, "segregated_element": null, "method": "Periodic cells of alternating semiconductor and contact, each with two interfaces and its own orientation of the contact, which takes the strain. The learned potential PET-MAD chose each cell's endings and arrangement. Our DFT code then relaxed all but the semiconductor's middle in r²SCAN (PAW, 480 eV). A barrier joins r²SCAN's Fermi level to the bulk's HSE06 band edges through the electrostatic potential in that middle, with spin–orbit coupling in the valence edge. It and the interface energy are means of the cell's two interfaces. The interface energy is against the bulk semiconductor and the strained contact, whose strain energy is the learned potential's, at the chemical potentials given, which are in the middle of any range that is left free, and against the pure element for any added atoms. That with no reservoir has each cell at the potentials that favour it least, of those that the two crystals allow. A relaxation has settled once its forces are under 0.12 eV/Å and the next step promises under 0.03 eV, or once they are under 0.35 eV/Å and two steps have gained under 0.03 eV.", "check_against_measurements": {"summary": "This method failed its comparison with measurements on such contacts. Against published barriers of 12 compound contacts on Si and Ge, half of them sputtered nitrides and most with one reading, it was 0.30 eV off (root mean square). The difference between two contacts was 0.36 eV off, which is worse than the 0.26 eV of predicting none, and had the right sign in only 7 of 18 pairs that differ by 0.2 eV or more. Three of the nitrides, including the worst miss, had an amorphous layer at the interface, which the calculation lacks, but it fails without them too. SiGe and interface energies are unchecked. So these values are this method's, and aren't known to be a real contact's.", "properties": {}}, "known_limit": "In the comparison with measurements, six of the seven contacts on Ge whose electron barriers were calculated under 0.35 eV measure 0.49 to 0.60 eV. So a low calculated electron barrier on Ge, or a high one for holes, is probably not a real contact's.", "notes": ["with one cell, the barrier is that of the arrangement found, and another search could give a different one", "every interface is clean and at 0 K; the search lets the outer 3 to 4 Å of each crystal mix, which for a reactive metal can take up most or all of the contact, as that may be only 11 Å thick", "the search is short and can miss the lowest arrangement, and the barriers have no image lowering or band bending", "the k-mesh is shifted to leave out the zone's centre, so states at a band's very edge aren't sampled; a negative barrier means that the Fermi level lies in the band, and its size is rough", "VASP supplied the band edges' small steps from the k-mesh to the true extrema, and the spin–orbit shift"], "caution": "Some of these results are doubtful; see the notes after them.", "electron_barrier_eV": 0.14, "hole_barrier_eV": 0.51, "hse06_band_gap_eV": 0.65, "interface_energy_J_per_m2": 0.74, "interface_energy_with_no_reservoir_J_per_m2": 1.38, "values_are": "means over the cells", "cells_without_a_result": 0, "barrier_standard_error_eV": 0.14, "barrier_standard_error_is": "from the 0.14 eV by which such a contact's cells usually scatter", "chemical_potentials_against_the_elements_eV": {"Ge": 0.0, "Ti": -0.46, "Cu": -0.23, "Al": -0.46}, "cells": [{"contact_face": "(100)", "contact_strains_percent": [0.7, -5.1], "area_angstrom2": 68.3, "formula": "Al20Cu32Ge78Ti24", "electron_barrier_eV": 0.14, "hole_barrier_eV": 0.51, "interface_energy_J_per_m2": 0.74, "k_mesh": [6, 2, 1], "largest_force_eV_per_angstrom": 0.08, "relaxation_settled": true, "thickest_mixed_layer_angstrom": 0.3, "contact_atoms": 76, "contact_atoms_over_3.6_angstrom_from_the_semiconductors": 44, "structure_from_the_learned_potential": {"lattice_angstrom": [[0.0, 5.676, 0.0], [-12.04, 0.0, 0.0], [1.97, 2.816, 40.708]], "species": ["Al", "Al", "Al", "Al", "Ti", "Ti", "Ti", "Ti", "Cu", "Cu", "Cu", "Cu", "Cu", "Cu", "Cu", "Cu", "Al", "Al", "Al", "Al", "Ti", "Ti", "Ti", "Ti", "Ge", "Ge", "Ge", "Ge", "Ge", "Ge", "Ti", "Ti", "Ge", "Ge", "Ge", "Ge", "Ge", "Ge", "Ge", "Ge", "Ge", "Ge", "Ge", "Ge", "Ge", "Ge", "Ge", "Ge", "Ge", "Ge", "Ge", "Ge", "Ge", "Ge", "Ge", "Ge", "Ge", "Ge", "Ge", "Ge", "Ge", "Ge", "Ge", "Ge", "Ge", "Ge", "Ge", "Ge", "Ge", "Ge", "Ge", "Ge", "Ge", "Ge", "Ge", "Ge", "Ge", "Ge", "Ge", "Ge", "Ge", "Ge", "Ge", "Ge", "Ge", "Ge", "Ge", "Ge", "Ge", "Ge", "Ge", "Ge", "Ge", "Ge", "Ge", "Ge", "Ge", "Ge", "Ti", "Ti", "Ge", "Ge", "Ge", "Ge", "Ge", "Ge", "Ti", "Ti", "Ti", "Ti", "Al", "Al", "Al", "Al", "Cu", "Cu", "Cu", "Cu", "Cu", "Cu", "Cu", "Cu", "Ti", "Ti", "Al", "Ti", "Ti", "Al", "Al", "Al", "Cu", "Cu", "Cu", "Cu", "Cu", "Cu", "Cu", "Cu", "Ti", "Ti", "Ti", "Ti", "Al", "Al", "Al", "Al", "Cu", "Cu", "Cu", "Cu", "Cu", "Cu", "Cu", "Cu"], "cartesian_positions_angstrom": [[-3.484, 0.728, -17.284], [-0.476, 3.572, -17.297], [-9.502, 0.728, -17.279], [-6.496, 3.56, -17.292], [-3.479, 3.587, -17.29], [-9.496, 3.545, -17.285], [-0.477, 0.715, -17.306], [-6.5, 0.744, -17.303], [-1.959, 2.148, -15.814], [-7.974, 4.983, -15.807], [-4.998, 2.146, -15.779], [-11.042, 2.135, -15.779], [-5.02, 4.999, -15.779], [-11.023, 4.98, -15.78], [-1.956, 5.003, -15.723], [-7.977, 2.128, -15.711], [-3.438, 3.584, -14.332], [-9.462, 3.549, -14.326], [-6.534, 0.715, -14.228], [-0.521, 0.739, -14.234], [-9.545, 0.702, -14.106], [-0.454, 3.55, -14.086], [-3.516, 0.756, -14.102], [-6.465, 3.573, -14.084], [-8.081, 4.887, -12.447], [-2.071, 2.258, -12.429], [-11.228, 5.02, -12.416], [-5.204, 2.113, -12.404], [-4.694, 4.826, -12.389], [-10.72, 2.303, -12.383], [-8.01, 2.086, -12.201], [-1.986, 5.049, -12.2], [-8.064, 0.042, -10.104], [-2.041, 1.374, -10.099], [-12.002, 5.655, -10.096], [-5.987, 1.441, -10.095], [-10.068, 1.571, -10.038], [-4.05, 5.528, -10.037], [-1.994, 2.804, -8.056], [-8.015, 4.294, -8.058], [-6.025, 2.829, -8.049], [-0.003, 4.267, -8.051], [-10.031, 2.894, -7.996], [-4.012, 4.2, -7.996], [-2.007, 1.419, -6.02], [-10.033, 1.419, -6.02], [-6.02, 1.419, -6.02], [0.0, 0.0, -6.02], [-8.027, 0.0, -6.02], [-4.013, 0.0, -6.02], [0.0, 4.257, -4.013], [-8.027, 4.257, -4.013], [-4.013, 4.257, -4.013], [-10.033, 2.838, -4.013], [-6.02, 2.838, -4.013], [-2.007, 2.838, -4.013], [-10.033, 1.419, -2.007], [-6.02, 1.419, -2.007], [-2.007, 1.419, -2.007], [-8.027, 0.0, -2.007], [-4.013, 0.0, -2.007], [0.0, 0.0, -2.007], [-8.027, 4.257, 0.0], [-4.013, 4.257, 0.0], [0.0, 4.257, 0.0], [-6.02, 2.838, 0.0], [-2.007, 2.838, 0.0], [-10.033, 2.838, 0.0], [-6.02, 1.419, 2.007], [-2.007, 1.419, 2.007], [-10.033, 1.419, 2.007], [-4.013, 0.0, 2.007], [0.0, 0.0, 2.007], [-8.027, 0.0, 2.007], [-4.013, 4.257, 4.013], [0.0, 4.257, 4.013], [-8.027, 4.257, 4.013], [-2.007, 2.838, 4.013], [-10.033, 2.838, 4.013], [-6.02, 2.838, 4.013], [-2.007, 1.419, 6.02], [-10.033, 1.419, 6.02], [-6.02, 1.419, 6.02], [0.0, 0.0, 6.02], [-8.027, 0.0, 6.02], [-4.013, 0.0, 6.02], [-4.016, 4.199, 7.995], [-10.034, 2.891, 7.996], [-8.025, 4.264, 8.047], [-0.012, 4.286, 8.056], [-2.005, 2.827, 8.05], [-6.033, 2.807, 8.053], [-3.984, 5.517, 10.037], [-9.99, 1.564, 10.032], [-8.056, 5.647, 10.095], [-2.048, 1.431, 10.09], [-12.003, 0.046, 10.095], [-5.984, 1.37, 10.09], [-0.006, 2.065, 12.197], [-6.022, 5.026, 12.199], [-9.338, 2.284, 12.376], [-3.31, 4.809, 12.382], [-8.832, 4.994, 12.406], [-2.806, 2.092, 12.403], [-11.971, 4.857, 12.426], [-5.952, 2.229, 12.425], [-7.562, 3.53, 14.078], [-1.538, 3.552, 14.08], [-10.513, 0.679, 14.096], [-4.49, 0.734, 14.095], [-1.472, 0.692, 14.224], [-7.494, 0.718, 14.219], [-4.571, 3.562, 14.314], [-10.591, 3.524, 14.32], [-6.054, 4.982, 15.707], [-0.032, 2.106, 15.715], [-3.008, 2.126, 15.772], [-2.985, 4.976, 15.772], [-9.028, 4.962, 15.773], [-9.006, 2.11, 15.773], [-6.05, 2.126, 15.804], [-0.03, 4.962, 15.806], [-4.53, 3.565, 17.272], [-10.548, 3.524, 17.276], [-4.526, 0.706, 17.273], [-7.527, 0.69, 17.294], [-1.509, 0.721, 17.296], [-10.545, 0.706, 17.276], [-7.532, 3.55, 17.288], [-1.514, 3.538, 17.289], [-3.025, 4.969, 18.805], [-0.001, 2.126, 18.838], [-9.049, 4.953, 18.806], [-6.02, 2.129, 18.798], [-0.0, 4.959, 18.801], [-9.04, 2.118, 18.806], [-6.02, 4.961, 18.838], [-3.032, 2.135, 18.805], [-4.52, 0.715, 20.352], [-1.52, 3.552, 20.346], [-10.538, 0.698, 20.352], [-7.538, 3.535, 20.346], [-1.519, 0.706, 20.347], [-10.538, 3.544, 20.354], [-7.536, 0.707, 20.347], [-4.52, 3.544, 20.354], [-3.019, 2.131, 21.895], [-0.015, 4.965, 21.9], [-9.027, 2.113, 21.896], [-6.035, 4.962, 21.863], [-0.013, 2.126, 21.863], [-9.033, 4.958, 21.895], [-6.034, 2.123, 21.903], [-3.011, 4.973, 21.895]]}, "structure_relaxed_in_r2scan": {"lattice_angstrom": [[0.0, 5.676, 0.0], [-12.04, 0.0, 0.0], [1.908, 2.829, 40.6]], "species": ["Al", "Al", "Al", "Al", "Ti", "Ti", "Ti", "Ti", "Cu", "Cu", "Cu", "Cu", "Cu", "Cu", "Cu", "Cu", "Al", "Al", "Al", "Al", "Ti", "Ti", "Ti", "Ti", "Ge", "Ge", "Ge", "Ge", "Ge", "Ge", "Ti", "Ti", "Ge", "Ge", "Ge", "Ge", "Ge", "Ge", "Ge", "Ge", "Ge", "Ge", "Ge", "Ge", "Ge", "Ge", "Ge", "Ge", "Ge", "Ge", "Ge", "Ge", "Ge", "Ge", "Ge", "Ge", "Ge", "Ge", "Ge", "Ge", "Ge", "Ge", "Ge", "Ge", "Ge", "Ge", "Ge", "Ge", "Ge", "Ge", "Ge", "Ge", "Ge", "Ge", "Ge", "Ge", "Ge", "Ge", "Ge", "Ge", "Ge", "Ge", "Ge", "Ge", "Ge", "Ge", "Ge", "Ge", "Ge", "Ge", "Ge", "Ge", "Ge", "Ge", "Ge", "Ge", "Ge", "Ge", "Ti", "Ti", "Ge", "Ge", "Ge", "Ge", "Ge", "Ge", "Ti", "Ti", "Ti", "Ti", "Al", "Al", "Al", "Al", "Cu", "Cu", "Cu", "Cu", "Cu", "Cu", "Cu", "Cu", "Ti", "Ti", "Al", "Ti", "Ti", "Al", "Al", "Al", "Cu", "Cu", "Cu", "Cu", "Cu", "Cu", "Cu", "Cu", "Ti", "Ti", "Ti", "Ti", "Al", "Al", "Al", "Al", "Cu", "Cu", "Cu", "Cu", "Cu", "Cu", "Cu", "Cu"], "cartesian_positions_angstrom": [[-3.45, 0.717, -17.21], [-0.441, 3.559, -17.235], [-9.471, 0.717, -17.204], [-6.463, 3.55, -17.235], [-3.453, 3.569, -17.258], [-9.474, 3.539, -17.253], [-0.439, 0.706, -17.261], [-6.462, 0.73, -17.26], [-1.925, 2.145, -15.772], [-7.942, 4.963, -15.77], [-4.977, 2.14, -15.712], [-11.004, 2.127, -15.718], [-4.982, 4.985, -15.724], [-11.002, 4.968, -15.709], [-1.919, 4.983, -15.67], [-7.936, 2.127, -15.662], [-3.389, 3.585, -14.291], [-9.411, 3.526, -14.289], [-6.532, 0.698, -14.207], [-0.517, 0.733, -14.207], [-9.503, 0.676, -14.058], [-0.405, 3.532, -14.048], [-3.48, 0.76, -14.055], [-6.416, 3.573, -14.048], [-8.048, 4.834, -12.411], [-2.033, 2.278, -12.401], [-11.215, 5.072, -12.38], [-5.195, 2.031, -12.375], [-4.692, 4.806, -12.354], [-10.716, 2.298, -12.355], [-7.978, 2.013, -12.103], [-1.958, 5.094, -12.102], [-8.108, 0.025, -10.078], [-2.087, 1.395, -10.076], [-12.034, 5.635, -10.045], [-6.016, 1.462, -10.044], [-10.143, 1.537, -10.005], [-4.123, 5.561, -10.004], [-2.012, 2.808, -8.04], [-8.032, 4.286, -8.04], [-6.029, 2.851, -8.029], [-0.007, 4.243, -8.03], [-10.034, 2.882, -7.989], [-4.017, 4.212, -7.992], [-2.007, 1.419, -6.02], [-10.033, 1.419, -6.02], [-6.02, 1.419, -6.02], [0.0, 0.0, -6.02], [-8.027, 0.0, -6.02], [-4.013, 0.0, -6.02], [0.0, 4.257, -4.013], [-8.027, 4.257, -4.013], [-4.013, 4.257, -4.013], [-10.033, 2.838, -4.013], [-6.02, 2.838, -4.013], [-2.007, 2.838, -4.013], [-10.033, 1.419, -2.007], [-6.02, 1.419, -2.007], [-2.007, 1.419, -2.007], [-8.027, 0.0, -2.007], [-4.013, 0.0, -2.007], [0.0, 0.0, -2.007], [-8.027, 4.257, 0.0], [-4.013, 4.257, 0.0], [0.0, 4.257, 0.0], [-6.02, 2.838, 0.0], [-2.007, 2.838, 0.0], [-10.033, 2.838, 0.0], [-6.02, 1.419, 2.007], [-2.007, 1.419, 2.007], [-10.033, 1.419, 2.007], [-4.013, 0.0, 2.007], [0.0, 0.0, 2.007], [-8.027, 0.0, 2.007], [-4.013, 4.257, 4.013], [0.0, 4.257, 4.013], [-8.027, 4.257, 4.013], [-2.007, 2.838, 4.013], [-10.033, 2.838, 4.013], [-6.02, 2.838, 4.013], [-2.007, 1.419, 6.02], [-10.033, 1.419, 6.02], [-6.02, 1.419, 6.02], [0.0, 0.0, 6.02], [-8.027, 0.0, 6.02], [-4.013, 0.0, 6.02], [-4.006, 4.215, 7.996], [-10.027, 2.881, 7.996], [-8.012, 4.248, 8.036], [0.008, 4.296, 8.046], [-1.993, 2.846, 8.035], [-6.01, 2.799, 8.048], [-3.897, 5.557, 10.015], [-9.92, 1.54, 10.015], [-8.026, 5.634, 10.056], [-2.004, 1.462, 10.055], [-11.953, 0.025, 10.088], [-5.933, 1.393, 10.091], [-0.036, 2.007, 12.111], [-6.055, 5.087, 12.117], [-9.342, 2.293, 12.365], [-3.32, 4.798, 12.362], [-8.839, 5.067, 12.388], [-2.82, 2.025, 12.388], [-12.001, 4.823, 12.415], [-5.984, 2.268, 12.42], [-7.615, 3.526, 14.06], [-1.59, 3.565, 14.057], [-10.553, 0.666, 14.066], [-4.529, 0.75, 14.068], [-1.476, 0.69, 14.214], [-7.498, 0.726, 14.217], [-4.62, 3.574, 14.298], [-10.644, 3.516, 14.301], [-6.092, 4.973, 15.674], [-0.075, 2.117, 15.68], [-3.029, 2.131, 15.723], [-3.024, 4.974, 15.739], [-9.052, 4.961, 15.721], [-9.05, 2.115, 15.732], [-6.087, 2.137, 15.782], [-0.07, 4.955, 15.783], [-4.558, 3.56, 17.268], [-10.576, 3.531, 17.269], [-4.562, 0.708, 17.221], [-7.568, 0.696, 17.271], [-1.547, 0.72, 17.277], [-10.578, 0.707, 17.221], [-7.569, 3.55, 17.247], [-1.545, 3.539, 17.252], [-3.055, 4.969, 18.76], [-0.027, 2.124, 18.779], [-9.088, 4.966, 18.767], [-6.053, 2.126, 18.756], [-0.029, 4.966, 18.757], [-9.073, 2.121, 18.762], [-6.052, 4.967, 18.776], [-3.07, 2.126, 18.766], [-4.556, 0.703, 20.313], [-1.546, 3.541, 20.3], [-10.574, 0.712, 20.315], [-7.565, 3.55, 20.302], [-1.544, 0.705, 20.305], [-10.574, 3.548, 20.312], [-7.564, 0.711, 20.304], [-4.558, 3.542, 20.312], [-3.049, 2.132, 21.854], [-0.048, 4.962, 21.859], [-9.05, 2.128, 21.849], [-6.072, 4.962, 21.839], [-0.049, 2.13, 21.839], [-9.065, 4.96, 21.853], [-6.07, 2.127, 21.861], [-3.033, 4.962, 21.848]]}}], "notes_on_the_results": {"notes": ["at electron barriers under 0.28 eV the Fermi level is inside r²SCAN's own conduction band, whose electrons may hold the barrier up", "the search could add or remove atoms at the chemical potentials given, as if from a reservoir, and the interface energy includes what that gained; had the two crystals been their only source, with pure elements left over, the same cells would give 1.38 J/m², or less if those elements reacted in turn"]}, "run_times": ["structure search with the learned potential PET-MAD, 3 runs (102 to 163 atoms): 478 to 858 s each on 16 vCPUs (AMD EPYC).", "r²SCAN relaxation in our DFT code (154 atoms): 266 s on 16 vCPUs (AMD EPYC).", "r²SCAN single point in our DFT code (154 atoms): 1,103 s on 16 vCPUs (AMD EPYC)."]}